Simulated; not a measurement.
{"formula": "Cs2Pd2UTe4", "space_group": "C2/m", "property": "band gap", "method": {"name": "HSE06, without phonons or spin–orbit coupling", "program": "dft", "known_error": "In our tests HSE06 left no gap in two magnets that are measured to have one of about 1 eV or more."}, "notes": ["The calculation keeps the crystal's symmetry, so it could miss a gap that needs orbitals or charges to order, or atoms to pair.", "The remaining notes are on the crystal's structure and ground state.", "A partly filled 5f shell has several states in r²SCAN, and a calculation can end in one that is up to 0.1 eV per atom above the lowest, with another gap and another ranking of the magnetic orders. In our tests, r²SCAN's volumes for metals with moments on uranium ran from 4% too small to 7% too large.", "DFT can miss strong correlation in the 5f bands of uranium, so the real states at the Fermi level may be quite different.", "r²SCAN+rVV10 can give a metal moments that are too large, or that the real one lacks, and can choose the wrong order."], "caution": "The crystal's structure or ground state is in some doubt; see the notes after the results.", "structure": {"cell": {"a": 15.635, "b": 4.312, "c": 9.086, "beta": 106.52}, "sites": [["Cs", "4i", 0.1368, 0, 0.5596], ["Pd", "4i", 0.322, 0, 0.0119], ["U", "2a", 0, 0, 0], ["Te", "4i", 0.1975, 0, 0.1678], ["Te", "4i", 0.484, 0, 0.2316]], "relaxed_in": "r²SCAN+rVV10", "starting_structure": "a calculated one from the Alexandria database"}, "values": {"band_gap_eV": 0.0}, "ground_state": {"method": "r²SCAN+rVV10", "program": "dft", "energy_above_hull_meV_per_atom": 28, "band_gap_eV": 0.0, "band_gap_with_spin_orbit_eV": 0.0, "magnetic_order": "antiferromagnetic"}, "notes_on_the_results": {"notes": ["The remaining notes are on the crystal's structure and ground state.", "The ground state's moments on uranium are the spins alone, without the orbital moments that spin–orbit coupling brings. The real moments on uranium, and their order, may be quite different, and in many such metals they vanish."]}, "run_times": {"this_property": ["HSE06 single point with band energies, 2 runs (18 atoms, 30 k-points, bands at 10 k-points, spin-polarised): 30 to 40 min each on 32 vCPUs (Intel Xeon).", "PBEsol+U single point, 3 runs (18 atoms, 6 k-points, spin-polarised): 22 s to 4.0 min each on 4 vCPUs (Intel Xeon), summing to 5.2 min.", "PBEsol+U search for the lowest filling of the orbitals (18 atoms, 6 k-points, spin-polarised, light settings): 54 s on 4 vCPUs (Intel Xeon).", "Together these used 38 vCPU-hours."]}}